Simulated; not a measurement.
{"formula": "YIr", "space_group": "Pm-3m", "property": "surface energy and work function", "of": {"face": "(1 1 0)", "termination": "YIr, with YIr at 2.43 Å beneath it as cut"}, "method": {"name": "r²SCAN on a slab", "program": "dft", "known_error": "In our r²SCAN tests, work functions were 0.2 eV too low on average and up to 0.7 (37 faces of 16 crystals), and five elements' mean surface energies within 21% of measurement; compounds' are untested."}, "notes": ["The surface stress is rough: in our test on one face of a metal, it went from 0.8 to 1.9 N/m with the mesh and the thickness.", "The cut breaks 24.3 Y–Ir (2.96 Å), 12.2 Ir–Ir (3.43 Å) and 12.2 Y–Y (3.43 Å) bonds per nm², for the two new faces together.", "The slab is bare and stoichiometric. A learned potential (PET-OMat) chose its cut and starting positions, from which r²SCAN relaxed it. A reconstruction may have been missed, and no other thickness was tried.", "The values leave out spin–orbit coupling."], "caution": "Some of these results are doubtful; see the notes after them.", "structure": {"cell": {"a": 3.417}, "sites": [["Y", "1a", 0, 0, 0], ["Ir", "1b", 0.5, 0.5, 0.5]], "relaxed_in": "r²SCAN", "starting_structure": "a measured one from the Crystallography Open Database", "slab": {"atoms": 20, "thickness_A": 12.1, "surface_cell": {"a": 4.85, "b": 6.77, "gamma": 90.0}}}, "values": {"surface_energy_J_per_m2": 1.54, "work_function_eV": 3.74, "tensile_surface_stress_averaged_over_directions_N_per_m": 2.9, "outer_atoms_move_out_from_slab_middle_A": {"Ir": -0.18, "Y": 0.07}}, "ground_state": {"method": "r²SCAN", "program": "dft", "energy_above_hull_meV_per_atom": 0, "magnetic_order": "antiferromagnetic", "kind_of_order_is_decided_in_this_method": false}, "notes_on_the_results": {"notes": ["The slab loses the crystal's weak moments, of up to 0.22 μB, so its energy is counted from the crystal without them. A run can lose moments even where they would lower its energy, so a slab with moments may be lower.", "The remaining notes are on the crystal's structure and ground state.", "The magnetic order is undecided, since the lowest states are too close to rank with confidence. DFT often gives a metal weak moments that the real one lacks, so this one's may not be real.", "In its magnetic order, a distortion strains the crystal by up to 0.9%, which is averaged out in the structure that is given."]}, "run_times": {"this_property": ["The learned potential PET-OMat, first guess at the structure, which DFT may not use (4 atoms): 9 s on 4 vCPUs (AMD EPYC).", "The learned potential PET-OMat, screening and relaxations of candidate slabs, 3 runs (at most 96 atoms): from 18 s (1 face) to 68 s (7 faces) on 16 vCPUs (AMD EPYC), summing to 2.1 min.", "r²SCAN relaxation in a fixed cell, 7 runs (spin-polarised, cell with vacuum): from 41 s (16 atoms, 64 k-points, 4 steps) to 19 min (48 atoms, 20 k-points, 6 steps) on 16 vCPUs (Intel Xeon), summing to 45 min.", "r²SCAN single point, 7 runs: from 29 s (20 atoms, 96 k-points, cell with vacuum) to 3.7 min (48 atoms, 42 k-points, cell with vacuum) on 16 vCPUs, summing to 11 min.", "r²SCAN single point, 2 runs (4 atoms, 2,592 k-points): 49 s and 1.9 min (spin-polarised) on 4 vCPUs (Intel Xeon).", "Together these used 16 vCPU-hours.", "These runs were for 4 cuts of its faces together."]}}